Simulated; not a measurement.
{"step": "CH2CHCH2* → CH2CHCH* + H*", "face": "Ru(0001)", "about": "Part of a network of reactions for the thermal atomic layer deposition of Ru on itself. The slab was cut from the crystal at rev-vdW-DF2's lattice (a = 2.711, c = 4.276 Å), and is 6.4 Å thick, with its lowest 50% of atoms held. In rev-vdW-DF2's tests of this slab with Cl, CO and an adatom, a finer k-mesh than the energies' moved an energy of adsorption by up to 0.01 eV (0.5%), a wider cell (where the site was the same) by 0.01 eV (0.6%), and more held layers by 0.07 eV (3.3%), where the percentages are of those energies' mean size.", "method": "Plane-wave PAW DFT in our DFT code. rev-vdW-DF2 made the structures and vibrations, from starts that learned potentials proposed, and r²SCAN+rVV10, optB88-vdW and RPBE are single points on those structures. optB88-vdW is close kin to rev-vdW-DF2, so their agreement shows little, and RPBE has no dispersion, so it binds large fragments too weakly. A star marks what is adsorbed. Each fragment is alone in its cell on a clean face, where a film that grows is crowded and rough. Energies are electronic, with no zero-point energy unless they say so. The slab is Ru64, with its lowest 32 atoms held, in a cell of 1.02 nm² by 22.5 Å, with a dipole correction. Its k-mesh is 2×2 shifted for structures and 3×3 shifted for energies, which are extrapolated from a Gaussian smearing of 0.2 eV. Each energy had a search for lower electronic states. rev-vdW-DF2's also tested for a magnet, and the other methods have spin only where it found one. Wavenumbers are with the slab held still, so by the reduced mass the stretch of a bond to one of its atoms is too low, by up to about half where that atom is much the lighter. Reactants and products are each at their lowest found, and apart, from runs that aren't among those timed here. Atoms count as bonded within 1.22 times the sum of their covalent radii plus 0.1 Å, and hollows of different stacking aren't told apart.", "search": "The learned potential PET-MAD began 18 scans and 40 guesses with the bonds half made, and refined the lowest, which it also tried at 24 other places. Another learned potential climbed from 32 copies of the lowest tops. DFT tried 3 of the lowest paths, and a lower one may exist. Moves between sites and conformers are taken to be faster than the step. One calculator jumped between all these structures, which is the likely cause of any warning on its trajectory's energy.", "known_errors": ["Against 15 barriers of small molecules on Ru, Rh, Ir and NiAl, derived from measurements (three are those of functionals that match molecular beams, one of them RPBE), the mean absolute error was 0.41 eV (46% of the mean size) in rev-vdW-DF2, 0.50 (55%) in r²SCAN+rVV10, 0.35 (39%) in optB88-vdW and 0.16 (18%) in RPBE. On average rev-vdW-DF2 put the 7 from the gas 0.56 eV (77%) too low, the 5 splittings on the surface 0.29 eV (31%) too low and the 3 recombinations 0.28 eV (22%) too high. In rev-vdW-DF2, 29 differences between them of over 0.2 eV (0.87 on average) were 58% off, and 86% had the right sign. So rev-vdW-DF2 missed our pass mark (0.2 eV and 25%, with differences under 50% off and 85% right in sign). RPBE met it. Trends between faces are barely tested. No measured case had a halogen, a precursor or a large ligand, or was on Mo or a silicide.", "A random 162 steps were searched again on PET-MAD alone, about three times as hard and from another seed. In rev-vdW-DF2 its top was over 0.1 eV lower (about 14% of a typical barrier) in 24, and that much higher in 11. Only 10 of the lower ones were converged saddles that lead to the products, and those were at most 0.5 eV lower.", "As a test of the program alone, VASP made r²SCAN+rVV10 single points on the same structures for 1099 steps of smaller fragments without spin. Its barriers differed from our DFT code's by a mean 0.004 eV (0.6% of their mean size), and by at most 0.03."], "outcome": "The top is a saddle that was converged on DFT's forces, with a negative curvature along its mode. DFT relaxations from its two sides gave the structures before and after it. Those could stop at 0.05 eV/Å, so either may be a shelf and no true minimum.", "top_above_the_reactants_eV": {"rev-vdW-DF2": 0.31, "r²SCAN+rVV10": 0.27, "optB88-vdW": 0.38, "RPBE": 0.36, "range": "0.11 eV, 33% of their mean size (0.11 eV without RPBE)"}, "reaction_energy_eV": {"rev-vdW-DF2": -0.32, "r²SCAN+rVV10": -0.4, "optB88-vdW": -0.25, "RPBE": -0.26, "range": "0.15 eV, 49% of their mean size (0.15 eV without RPBE)", "signs": "agree"}, "rates": {"about": "By transition-state theory, at kT/h over the highest in free energy of the top and the two sides, with no tunnelling, diffusion or count of equivalent paths. Where two fragments meet, a constant is per site, and is to be multiplied by both coverages. The adsorbate's atoms vibrate harmonically on a rigid slab, with imaginary modes and those under 50 cm⁻¹ raised to that, which understates the entropy of what is loosely bound.", "°C": [200, 300, 400], "forward": {"rev-vdW-DF2_zero_point_change_to_the_top_eV": -0.13, "rev-vdW-DF2_prefactor_over_the_top_at_300_°C_per_s": "5.1e+12", "log10_rate_constant_per_s": {"rev-vdW-DF2": [10.7, 11.1, 11.4], "r²SCAN+rVV10": [11.1, 11.4, 11.7], "optB88-vdW": [10.0, 10.5, 10.9], "RPBE": [10.2, 10.7, 11.0], "range": [1.1, 0.9, 0.8], "range_without_RPBE": [1.1, 0.9, 0.8]}}, "backward": {"rev-vdW-DF2_zero_point_change_to_the_top_eV": -0.01, "rev-vdW-DF2_prefactor_over_the_top_at_300_°C_per_s": "1.3e+13", "log10_rate_constant_per_s": {"rev-vdW-DF2": [6.4, 7.6, 8.5], "r²SCAN+rVV10": [6.0, 7.3, 8.2], "optB88-vdW": [6.5, 7.7, 8.5], "RPBE": [6.5, 7.7, 8.6], "range": [0.5, 0.4, 0.4], "range_without_RPBE": [0.5, 0.4, 0.3]}}}, "in_rev-vdW-DF2": {"apart": {"CH2CHCH2*": "C to 3 Ru (×2); C to 1 Ru", "CH2CHCH*": "C to 3 Ru; C to 1 Ru; C to 2 Ru; H to 1 Ru", "H*": "H to 3 Ru"}, "along_the_path": {"before": {"eV_against_the_top_on_the_structures_mesh": -0.27, "parting_C6–H7_Å": 1.14, "bonded": "C to 3 Ru (×2); H to 1 Ru; C to 1 Ru"}, "top": {"eV_against_the_top_on_the_structures_mesh": 0.0, "parting_C6–H7_Å": 1.56, "bonded": "C to 2 Ru; H to 1 Ru (×2); C to 1 Ru; C to 3 Ru"}, "after": {"eV_against_the_top_on_the_structures_mesh": -0.6, "parting_C6–H7_Å": 3.02, "bonded": "C to 2 Ru; H to 1 Ru; C to 1 Ru; C to 3 Ru; H to 3 Ru"}}, "at_the_top": {"bonds_to_the_slab_Å": {"C1–Ru(s)": [2.3, 2.32], "H2–Ru(s)": [1.96], "C4–Ru(s)": [2.15], "C6–Ru(s)": [2.08, 2.23, 2.3], "H7–Ru(s)": [1.68]}, "own_bonds_Å": {"C1–H2": 1.15, "C1–H3": 1.1, "C1–C4": 1.45, "C4–H5": 1.09, "C4–C6": 1.44, "C6–H8": 1.13}, "bader_charge_e": -0.53, "bader_charges_e": {"C1": -0.25, "H2": 0.02, "H3": 0.05, "C4": -0.08, "H5": 0.06, "C6": -0.33, "H7": -0.04, "H8": 0.04}, "work_function_eV": {"clean": 5.3, "with_it": 4.58}, "d_band_centre_of_the_bonded_atoms_when_clean_eV": -1.46, "largest_move_of_a_slab_atom_Å": 0.11, "wavenumbers_cm-1": "822i 142 188 256 309 421 459 494 579 690 795 873 956 996 1078 1115 1176 1316 1343 1781 2382 2637 2946 3058", "structure_Å": "C1 0.00 0.00 1.83; H2 0.04 1.15 1.95; H3 0.87 -0.44 2.35; C4 -1.29 -0.56 2.18; H5 -1.36 -1.39 2.90; C6 -2.48 -0.02 1.57; H7 -2.58 1.52 1.77; H8 -3.43 -0.40 2.05; Ru(s) -1.12 -0.99 0.08; Ru(s) 0.25 1.42 0.02; Ru(s) -3.88 -0.98 0.03; Ru(s) -2.51 1.45 0.09"}}, "run_times": ["a search for a fragment's poses with the learned potential PET-MAD (72 atoms): 313 s on 16 vCPUs (AMD EPYC).", "a search for a step's saddles with the learned potential PET-MAD (72 atoms): 328 s on 16 vCPUs (AMD EPYC).", "rev-vdW-DF2 search for a saddle and its ends in our DFT code, with the learned potential PET-MAD choosing the steps (72 atoms): 893 s on 16 vCPUs (Intel Xeon).", "rev-vdW-DF2 relaxation of a slab in our DFT code (64 atoms): 29 s on 16 vCPUs (AMD EPYC).", "rev-vdW-DF2 single point on a slab in our DFT code, with a search for lower electronic states, 3 runs (64 to 72 atoms): 16 to 337 s each on 16 vCPUs (AMD EPYC, Intel Xeon).", "r²SCAN+rVV10 single point on a slab in our DFT code, with a search for lower electronic states, 2 runs (64 to 72 atoms): 130 to 271 s each on 16 vCPUs (AMD EPYC, Intel Xeon).", "optB88-vdW single point on a slab in our DFT code, with a search for lower electronic states, 2 runs (64 to 72 atoms): 32 to 73 s each on 16 vCPUs (AMD EPYC, Intel Xeon).", "RPBE single point on a slab in our DFT code, with a search for lower electronic states, 2 runs (64 to 72 atoms): 24 to 48 s each on 16 vCPUs (AMD EPYC).", "searches for saddles and their ends with a learned potential, and not DFT (72 atoms): 9 s on one shared H100.", "rev-vdW-DF2 force constants of an adsorbate by finite differences in our DFT code, 2 runs (72 atoms): 323 to 496 s each on 16 vCPUs (AMD EPYC)."]}